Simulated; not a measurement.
{"series": "Ions by the loss of NMe2 from Si(NMe2)X3, in the gas", "what_changes": "the ligand X", "about": "These values are gathered from the members' own records, and the series may have further members that aren't given here. A pair of members is compared in the methods that have both. The methods disagree on it if two put it in opposite orders, each by more than any stated margin, and it's otherwise too close to tell if one is within that margin. Signs are counted likewise. A percentage is null where the mean size is within the margin. Agreement between methods doesn't show that they're right.", "quantities": [{"quantity": "the threshold at 0 K of dissociative attachment, with the electron on what is lost, in eV", "methods_and_checks": ["A threshold is the least energy that an electron has to bring for the parts at rest, with no barrier or resonance calculated, and a negative one means that the step gives out energy. Single points in PySCF, in a triple-zeta basis with diffuse functions (quadruple zeta for CCSD(T)), on ωB97X-D3(BJ) structures, with a shared spin–orbit shift and, unless the value is vertical, zero-point energy. A member may never have been made. Each ion has the lowest form that any start reached. Other isomers weren't searched for, and may lie lower. Thresholds of attachment aren't checked against measurements."], "members": [{"member": "e⁻ + SiH3(NMe2) → SiH3 + NMe2⁻ (X = H)", "ωB97M-V": 3.37, "PBE0-D3(BJ)": 3.2, "r²SCAN-D4": 3.04, "B2GP-PLYP-D3(BJ)": 3.33, "CCSD(T)": 3.32}, {"member": "e⁻ + SiMe3(NMe2) → SiMe3 + NMe2⁻ (X = Me)", "ωB97M-V": 3.67, "PBE0-D3(BJ)": 3.43, "r²SCAN-D4": 3.3, "B2GP-PLYP-D3(BJ)": 3.58, "CCSD(T)": 3.61}, {"member": "e⁻ + SiF3(NMe2) → SiF3 + NMe2⁻ (X = F)", "ωB97M-V": 4.11, "PBE0-D3(BJ)": 3.91, "r²SCAN-D4": 3.77, "B2GP-PLYP-D3(BJ)": 4.04, "CCSD(T)": 4.09}, {"member": "e⁻ + SiCl3(NMe2) → SiCl3 + NMe2⁻ (X = Cl)", "ωB97M-V": 3.75, "PBE0-D3(BJ)": 3.54, "r²SCAN-D4": 3.37, "B2GP-PLYP-D3(BJ)": 3.7, "CCSD(T)": 3.74}, {"member": "e⁻ + Si(NMe2)(OMe)3 → Si(OMe)3 + NMe2⁻ (X = OMe, methoxo)", "ωB97M-V": 3.99, "PBE0-D3(BJ)": 3.76, "r²SCAN-D4": 3.59, "B2GP-PLYP-D3(BJ)": 3.9}], "agreement": {"margin": 0.05, "all methods": {"on_each_member's_sign": {"agree": 5, "disagree": 0}, "on_each_pair's_order": {"agree": 10, "disagree": 0}}, "PBE0-D3(BJ) against ωB97M-V": {"on_each_member's_sign": {"agree": 5, "disagree": 0}, "on_each_pair's_order": {"agree": 10, "disagree": 0}, "mean_difference": -0.21, "mean_absolute_difference_as_percent_of_the_mean_size": 5.6, "mean_absolute_difference_in_changes_between_members_as_percent_of_their_mean_size": 9.4}, "r²SCAN-D4 against ωB97M-V": {"on_each_member's_sign": {"agree": 5, "disagree": 0}, "on_each_pair's_order": {"agree": 10, "disagree": 0}, "mean_difference": -0.364, "mean_absolute_difference_as_percent_of_the_mean_size": 9.6, "mean_absolute_difference_in_changes_between_members_as_percent_of_their_mean_size": 10.0}, "B2GP-PLYP-D3(BJ) against ωB97M-V": {"on_each_member's_sign": {"agree": 5, "disagree": 0}, "on_each_pair's_order": {"agree": 10, "disagree": 0}, "mean_difference": -0.068, "mean_absolute_difference_as_percent_of_the_mean_size": 1.8, "mean_absolute_difference_in_changes_between_members_as_percent_of_their_mean_size": 7.8}, "CCSD(T) against ωB97M-V": {"on_each_member's_sign": {"agree": 4, "disagree": 0}, "on_each_pair's_order": {"agree": 6, "disagree": 0}, "mean_difference": -0.035, "mean_absolute_difference_as_percent_of_the_mean_size": 0.9, "mean_absolute_difference_in_changes_between_members_as_percent_of_their_mean_size": 7.8}}}, {"quantity": "the threshold at 0 K of dissociative ionisation, in eV", "methods_and_checks": ["A threshold is the least energy that an electron has to bring for the parts at rest, with no barrier or resonance calculated, and a negative one means that the step gives out energy. Single points in PySCF, in a triple-zeta basis with diffuse functions (quadruple zeta for CCSD(T)), on ωB97X-D3(BJ) structures, with a shared spin–orbit shift and, unless the value is vertical, zero-point energy. A member may never have been made. Each ion has the lowest form that any start reached. Other isomers weren't searched for, and may lie lower. The check that follows covers only the members that are marked as within it. On 16 measured thresholds of dissociative ionisation (of halomethanes, three hydrides and three carbonyls), ωB97M-V is off by a mean of 0.25 eV (2.1%), which passes the limit of 3% that was set beforehand, as do its trends."], "members": [{"member": "e⁻ + SiH3(NMe2) → SiH3⁺ + NMe2 + 2 e⁻ (X = H)", "ωB97M-V": 11.81, "PBE0-D3(BJ)": 11.82, "r²SCAN-D4": 11.78, "B2GP-PLYP-D3(BJ)": 11.81, "CCSD(T)": 11.92}, {"member": "e⁻ + SiMe3(NMe2) → SiMe3⁺ + NMe2 + 2 e⁻ (X = Me)", "ωB97M-V": 10.18, "PBE0-D3(BJ)": 10.07, "r²SCAN-D4": 9.99, "B2GP-PLYP-D3(BJ)": 10.21, "CCSD(T)": 10.38}, {"member": "e⁻ + SiF3(NMe2) → SiF3⁺ + NMe2 + 2 e⁻ (X = F)", "ωB97M-V": 13.58, "PBE0-D3(BJ)": 13.55, "r²SCAN-D4": 13.42, "B2GP-PLYP-D3(BJ)": 13.61, "CCSD(T)": 13.67}, {"member": "e⁻ + SiCl3(NMe2) → SiCl3⁺ + NMe2 + 2 e⁻ (X = Cl)", "ωB97M-V": 11.97, "PBE0-D3(BJ)": 11.89, "r²SCAN-D4": 11.75, "B2GP-PLYP-D3(BJ)": 11.99, "CCSD(T)": 12.08}, {"member": "e⁻ + Si(NMe2)(OMe)3 → Si(OMe)3⁺ + NMe2 + 2 e⁻ (X = OMe, methoxo)", "ωB97M-V": 10.41, "PBE0-D3(BJ)": 10.32, "r²SCAN-D4": 10.21, "B2GP-PLYP-D3(BJ)": 10.34}], "agreement": {"margin": 0.05, "all methods": {"on_each_member's_sign": {"agree": 5, "disagree": 0}, "on_each_pair's_order": {"agree": 9, "disagree": 0, "too_close_to_tell": 1}}, "PBE0-D3(BJ) against ωB97M-V": {"on_each_member's_sign": {"agree": 5, "disagree": 0}, "on_each_pair's_order": {"agree": 10, "disagree": 0}, "mean_difference": -0.06, "mean_absolute_difference_as_percent_of_the_mean_size": 0.6, "mean_absolute_difference_in_changes_between_members_as_percent_of_their_mean_size": 3.6}, "r²SCAN-D4 against ωB97M-V": {"on_each_member's_sign": {"agree": 5, "disagree": 0}, "on_each_pair's_order": {"agree": 9, "disagree": 0, "too_close_to_tell": 1}, "mean_difference": -0.16, "mean_absolute_difference_as_percent_of_the_mean_size": 1.4, "mean_absolute_difference_in_changes_between_members_as_percent_of_their_mean_size": 5.0}, "B2GP-PLYP-D3(BJ) against ωB97M-V": {"on_each_member's_sign": {"agree": 5, "disagree": 0}, "on_each_pair's_order": {"agree": 10, "disagree": 0}, "mean_difference": 0.002, "mean_absolute_difference_as_percent_of_the_mean_size": 0.3, "mean_absolute_difference_in_changes_between_members_as_percent_of_their_mean_size": 2.8}, "CCSD(T) against ωB97M-V": {"on_each_member's_sign": {"agree": 4, "disagree": 0}, "on_each_pair's_order": {"agree": 6, "disagree": 0}, "mean_difference": 0.127, "mean_absolute_difference_as_percent_of_the_mean_size": 1.1, "mean_absolute_difference_in_changes_between_members_as_percent_of_their_mean_size": 3.2}}}, {"quantity": "the threshold at 0 K of dissociative attachment, with the electron on what remains, in eV", "methods_and_checks": ["A threshold is the least energy that an electron has to bring for the parts at rest, with no barrier or resonance calculated, and a negative one means that the step gives out energy. Single points in PySCF, in a triple-zeta basis with diffuse functions (quadruple zeta for CCSD(T)), on ωB97X-D3(BJ) structures, with a shared spin–orbit shift and, unless the value is vertical, zero-point energy. A member may never have been made. Each ion has the lowest form that any start reached. Other isomers weren't searched for, and may lie lower. Thresholds of attachment aren't checked against measurements."], "members": [{"member": "e⁻ + SiH3(NMe2) → SiH3⁻ + NMe2 (X = H)", "ωB97M-V": 2.39, "PBE0-D3(BJ)": 2.28, "r²SCAN-D4": 2.17, "B2GP-PLYP-D3(BJ)": 2.55, "CCSD(T)": 2.46}, {"member": "e⁻ + SiMe3(NMe2) → SiMe3⁻ + NMe2 (X = Me)", "ωB97M-V": 3.21, "PBE0-D3(BJ)": 3.12, "r²SCAN-D4": 3.01, "B2GP-PLYP-D3(BJ)": 3.27, "CCSD(T)": 3.21}, {"member": "e⁻ + SiF3(NMe2) → SiF3⁻ + NMe2 (X = F)", "ωB97M-V": 2.03, "PBE0-D3(BJ)": 2.02, "r²SCAN-D4": 2.01, "B2GP-PLYP-D3(BJ)": 2.19, "CCSD(T)": 2.21}, {"member": "e⁻ + SiCl3(NMe2) → SiCl3⁻ + NMe2 (X = Cl)", "ωB97M-V": 1.19, "PBE0-D3(BJ)": 1.15, "r²SCAN-D4": 1.08, "B2GP-PLYP-D3(BJ)": 1.31, "CCSD(T)": 1.34}, {"member": "e⁻ + Si(NMe2)(OMe)3 → Si(OMe)3⁻ + NMe2 (X = OMe, methoxo)", "ωB97M-V": 2.92, "PBE0-D3(BJ)": 2.85, "r²SCAN-D4": 2.77, "B2GP-PLYP-D3(BJ)": 3.06}], "agreement": {"margin": 0.05, "all methods": {"on_each_member's_sign": {"agree": 5, "disagree": 0}, "on_each_pair's_order": {"agree": 10, "disagree": 0}}, "PBE0-D3(BJ) against ωB97M-V": {"on_each_member's_sign": {"agree": 5, "disagree": 0}, "on_each_pair's_order": {"agree": 10, "disagree": 0}, "mean_difference": -0.064, "mean_absolute_difference_as_percent_of_the_mean_size": 2.7, "mean_absolute_difference_in_changes_between_members_as_percent_of_their_mean_size": 5.1}, "r²SCAN-D4 against ωB97M-V": {"on_each_member's_sign": {"agree": 5, "disagree": 0}, "on_each_pair's_order": {"agree": 10, "disagree": 0}, "mean_difference": -0.14, "mean_absolute_difference_as_percent_of_the_mean_size": 6.0, "mean_absolute_difference_in_changes_between_members_as_percent_of_their_mean_size": 9.9}, "B2GP-PLYP-D3(BJ) against ωB97M-V": {"on_each_member's_sign": {"agree": 5, "disagree": 0}, "on_each_pair's_order": {"agree": 10, "disagree": 0}, "mean_difference": 0.128, "mean_absolute_difference_as_percent_of_the_mean_size": 5.5, "mean_absolute_difference_in_changes_between_members_as_percent_of_their_mean_size": 4.9}, "CCSD(T) against ωB97M-V": {"on_each_member's_sign": {"agree": 4, "disagree": 0}, "on_each_pair's_order": {"agree": 6, "disagree": 0}, "mean_difference": 0.1, "mean_absolute_difference_as_percent_of_the_mean_size": 4.5, "mean_absolute_difference_in_changes_between_members_as_percent_of_their_mean_size": 9.7}}}]}